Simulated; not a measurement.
{"film": "amorphous In–Ga–Zn oxide (In:Ga:Zn = 1:3:6)", "defect": "one added H", "method": "Plane-wave PAW DFT in VASP 6.6.1, with the potentials In_d, Ga_d_GW, Zn, O and H, at 450 eV, in a periodic amorphous cell of about 72 metal atoms, made self-consistent at the one k-point (¼, ¼, ¼). Each run begins with a rough one in PBEsol, which in a charged cell gives a BRMIX warning, as it starts from neutral atoms. Every run is a single point at a structure that r²SCAN relaxed in our DFT code, in a cell that a learned potential had quenched. A defect's structure is a minimum from a search about one site. It needn't be the lowest there, nor its charge the stable one. The cell has one defect for about 100 O, and a uniform background cancels any charge. Its O are matched to the perfect film's by the least movement, which also names any vacant site, and a distance from the defect is from the nearest of that site and its H. r²SCAN and LAK are meta-GGAs, and HSE06 is a screened hybrid. A quadrupole coupling, as NMR sees it, is C_Q = eQV_zz/h, where V_zz is the largest principal value in size of the electric field gradient at the nucleus, with the atoms at rest and no spin. η is that tensor's asymmetry, from 0 to 1, and near 1 the sign of C_Q means little. Q is 2.85783 for ²H, −25.58 for ¹⁷O, 772 for ¹¹⁵In, 107 for ⁷¹Ga and 122 for ⁶⁷Zn, in mb (Pyykkö, Mol. Phys. 116, 1328, 2018), the last good to 8%. The cores are frozen, so their polarisation is left out. The atoms described are any H, any hydroxyl's O, the nearest metal to any H on metal and, where electrons are trapped, the nearby metal or pair of metals whose spheres gain most s electrons in r²SCAN. Beside an H, those must also match the metals that hold the electrons in our DFT code. If that leaves no O or no metal, the most changed one is added, which is that within 4 Å whose 1s level the defect moves most, up or down. In, Ga and Zn count as bonded to O within 2.65, 2.35 and 2.5 Å, and to H within 2.45, 2.2 and 2.25, and H to O within 1.3.", "film's_making": "The film is modelled by 8 cubic, periodic and stoichiometric cells of 154 atoms, with no surface and no hydrogen of their own. A learned potential cooled each from a melt, at 10 K/ps from 1,900 to 700 K, at no pressure. r²SCAN relaxed the cells to zero pressure, though a cube keeps a shear stress of about 1 GPa, and aged them: it put a vacancy (neutral, and +2) or a proton at each O, or a hydride beside each metal atom, relaxed, undid that and relaxed again, and kept any form that was over 0.04 eV lower with no O–O or metal–metal bond. A wider search can still find lower ones. A sputtered or ALD film isn't made so, and its structure may differ.", "known_errors": "Against PySCF's r²SCAN with all electrons in 11 small molecules, the gradients at In, Ga and Zn were on average 10 to 12% too small with the usual potentials, and 2 to 4% with semicore ones, which free the next s and p shells. With either they were about 4% too small at O, and 3% too large at H. In four cells of amorphous InGaZnO₄, semicore potentials raised In's by 10%, Ga's by 9% and Zn's by 4%. No value here is corrected for that. In five defects' cells with the usual potentials, a cutoff of 600 eV or four k-points moved an element's in r²SCAN by under 1% on average. No larger cell was tried, and no second code has repeated a film.", "lab_check": "Against seven measured couplings of Zn, Ga and O in crystalline oxides and hydroxides, r²SCAN's median miss was 20%, which misses our bar of 15%, LAK's 20% and HSE06's 18%. r²SCAN's were 20 to 26% too small at three Ga, 43% at the one Zn, and up to 17% too large at three O. With semicore potentials, which we tried afterwards, its median miss was 18%. We found none at In or H, or in a film.", "series": "Quadrupole couplings: added H atoms in amorphous In–Ga–Zn oxide (In:Ga:Zn = 1:3:6)", "cell": {"name": "cell 2, site 127", "atoms_with_no_defect": "In7 Ga21 Zn42 O84", "side_Å": 12.38, "film's_density_g/cm³": 5.44}, "charge": "+1", "hydrogen_is": "a hydroxyl", "atoms_within_4_Å_of_the_defect_or_described_below,_by_their_numbers_in_this_cell,_xyz_in_Å": "H 154: 0.00 0.00 0.00; O 84: -0.32 0.91 0.08; O 85: 1.01 -0.31 -1.91; Zn 40: -2.07 0.44 1.24; Zn 69: 1.31 1.86 0.93; Zn 43: 0.58 -2.12 -1.27; O 143: 1.73 0.14 1.93; O 109: -1.28 -1.18 1.96; In 3: 0.50 1.69 -1.95; O 127: -1.25 -2.53 -0.68; Zn 65: 0.26 -0.82 2.99; Ga 13: 2.50 -1.41 1.25; Zn 38: -2.52 -1.20 -1.46; O 134: 1.78 -2.70 0.14; O 105: -3.29 0.19 -0.38; Ga 27: -1.67 -2.73 1.14; O 135: 0.27 3.39 -0.61; O 114: -1.67 2.49 1.88; O 102: -1.57 1.85 -2.74; Zn 37: -2.78 2.05 -1.24; O 94: 3.79 -0.56 0.02; O 78: -1.81 -1.08 -3.28; Ga 7: -1.15 3.75 0.60; Ga 21: 1.65 -0.87 -3.52", "nuclei": [{"nucleus": "²H of atom 154", "is": "a hydroxyl's H", "neighbours_(and_how_many_O_each_metal_has)": "nearest O at 0.966 and 2.18 Å; its O has Zn at 2.08 Å (5 O), Zn at 2.15 Å (5 O), In at 2.32 Å (6 O)", "C_Q_MHz": {"r²SCAN": 0.304, "LAK": 0.304, "HSE06": 0.306}, "η": {"r²SCAN": 0.03, "LAK": 0.03, "HSE06": 0.04}}, {"nucleus": "¹⁷O of atom 84", "is": "a hydroxyl's O", "neighbours_(and_how_many_O_each_metal_has)": "Zn at 2.08 Å (5 O), Zn at 2.15 Å (5 O), In at 2.32 Å (6 O); H at 0.966 Å", "from_the_defect_Å": 0.97, "in_the_perfect_film": "Zn at 2.01 Å (4 O), Zn at 2.08 Å (5 O), Zn at 2.11 Å (4 O), In at 2.23 Å (6 O)", "moved_from_there_Å": 0.34, "in_the_perfect_film_in_r²SCAN": {"C_Q_MHz": -2.63, "η": 0.53}, "C_Q_MHz": {"r²SCAN": -5.86, "LAK": -6.22, "HSE06": -5.89}, "η": {"r²SCAN": 0.61, "LAK": 0.54, "HSE06": 0.61}}, {"nucleus": "⁶⁷Zn of atom 43", "is": "the most changed metal within 4 Å", "neighbours": "O at 1.94, 1.96, 1.97 and 2.13 Å; nearest metal Ga at 2.79 Å", "from_the_defect_Å": 2.54, "in_the_perfect_film": "O at 1.91, 1.96, 2.01 and 2.11 Å; nearest metal Ga at 2.90 Å", "moved_from_there_Å": 1.06, "in_the_perfect_film_in_r²SCAN": {"C_Q_MHz": 18.4, "η": 0.98}, "C_Q_MHz": {"r²SCAN": 23.4, "LAK": 23.8, "HSE06": 23.4}, "η": {"r²SCAN": 0.28, "LAK": 0.28, "HSE06": 0.3}}], "other_atoms_within_4_Å": {"columns": "the atom (and its neighbours), its distance from the defect in Å, C_Q in MHz in the perfect film in r²SCAN, the same here in r²SCAN, LAK and HSE06, and η here in r²SCAN", "rows": ["O 85 (InGaZn) 2.18 5.30 5.49 5.11 5.73 0.14", "Zn 40 (5 O) 2.45 15.0 12.4 12.5 12.6 0.26", "Zn 69 (5 O, was 4 O) 2.46 -15.0 -10.5 -10.8 -10.7 0.71", "O 143 (InGaZn2) 2.59 -3.14 -3.33 -3.21 -3.49 0.55", "O 109 (GaZn2) 2.62 4.69 4.95 4.56 5.13 0.54", "In 3 (6 O) 2.63 169 -184 -184 -195 0.64", "O 127 (GaZn3) 2.90 2.06 1.55 1.47 1.64 0.95", "Zn 65 (4 O) 3.11 25.2 22.6 23.1 23.1 0.41", "Ga 13 (5 O) 3.13 -22.5 -19.7 -20.0 -20.7 0.65", "Zn 38 (4 O) 3.15 -16.7 -16.6 -16.9 -17.4 0.71", "O 134 (GaZn2) 3.24 5.47 5.20 4.87 5.37 0.62", "O 105 (GaZn3) 3.31 3.43 3.30 3.18 3.37 0.59", "Ga 27 (4 O) 3.40 -17.5 -16.2 -16.2 -17.0 0.21", "O 135 (InGaZn2, was InGaZn) 3.45 4.16 3.86 3.66 4.05 0.76", "O 114 (Ga2Zn2) 3.54 -2.50 -2.68 -2.53 -2.84 0.65", "O 102 (InGaZn2) 3.65 -2.07 -1.93 -1.84 -2.03 0.94", "Zn 37 (4 O) 3.67 24.0 25.1 25.5 25.4 0.39", "O 94 (In2GaZn) 3.84 2.33 2.48 2.35 2.51 0.79", "O 78 (GaZn3) 3.90 3.79 3.94 3.74 4.02 0.14", "Ga 7 (4 O) 3.97 14.6 -16.5 -16.4 -17.2 0.93", "Ga 21 (4 O) 3.99 18.0 -18.1 -18.0 -18.9 0.93"]}, "run_times": ["r²SCAN ground state, with core levels and field gradients, in VASP, 2 runs (154 to 155 atoms): 357 to 508 s each on 16 vCPUs (Intel Xeon).", "LAK ground state, with core levels and field gradients, in VASP (155 atoms): 511 s on 16 vCPUs (AMD EPYC).", "HSE06 ground state, with core levels and field gradients, in VASP (155 atoms): 2,576 s on 16 vCPUs (AMD EPYC)."]}